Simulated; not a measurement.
{"formula": "Hf4Ni2SbAs", "space_group": "Pm", "property": "orbital make-up of the electronic states", "method": {"name": "r²SCAN, with Löwdin's projections of the states", "program": "our DFT code", "known_error": "In our tests on 61 crystals, our DFT code and VASP agreed within 0.05 eV on a centre and 1 point on a share nine times in ten, but another choice of orbitals often changes a share by 10 to 60% of itself, and typically moves a centre by 0.1 eV, or by 0.3 for an early metal's d and 0.7 for a metal's p."}, "notes": ["Our DFT code projects the states on free atoms' orbitals, made orthogonal by Löwdin's method, and our own script averages over energy, so counts and shares are approximate.", "A shell's centre is the mean energy of the middle 80% of its filled states, over all its element's atoms, and its marks are the means around their 10% and 90% points. Its count includes its share of the bonds, so a formally empty shell has one too.", "Energies are from the Fermi level, and states are counted down to −12 eV, or −17 for Hf 5d, Sb 5s, Sb 5p, As 4s and As 4p. A shell may have gaps between its marks, so its centre is a mean and needn't be a level. Weight in a distant band can pull a mark far out, and the centre too.", "Densities of states are of both spins, and are converged to about 5%, except beside narrow peaks and in dips. Those at the Fermi level are averaged over about 0.1 eV, so beside a steep edge they take in its tail.", "The rest of the states lies in shells that aren't named, such as most elements' outer s, or in no orbital, as between the atoms. Most metals' empty p shells aren't projected on, so their neighbours' counts and shares take in part of that weight.", "These states are calculated without spin–orbit coupling, which would split Hf 5d and Sb 5p."], "values": {"filled_shells": {"Hf 5d": {"electrons_per_atom": 3.1, "centre_eV": -2.35, "lower_mark_eV": -6.2, "upper_mark_eV": -0.4}, "Ni 3d": {"electrons_per_atom": 8.8, "centre_eV": -2.45, "lower_mark_eV": -3.6, "upper_mark_eV": -1.3}, "Sb 5s": {"electrons_per_atom": 1.4, "centre_eV": -10.7, "lower_mark_eV": -11.5, "upper_mark_eV": -6.2}, "Sb 5p": {"electrons_per_atom": 3.7, "centre_eV": -4.11, "lower_mark_eV": -6.3, "upper_mark_eV": -1.3}, "As 4s": {"electrons_per_atom": 1.5, "centre_eV": -12.39, "lower_mark_eV": -12.9, "upper_mark_eV": -8.4}, "As 4p": {"electrons_per_atom": 3.8, "centre_eV": -4.49, "lower_mark_eV": -6.4, "upper_mark_eV": -1.7}}, "states_at_the_fermi_level_per_eV_per_atom": 0.65, "mean_states_per_eV_per_atom_in_ranges_from_the_fermi_level": {"−1.5 to 0 eV": 0.67, "−0.3 to 0 eV": 0.58, "0 to 0.3 eV": 0.66, "0 to 1.5 eV": 0.52}, "shares_at_the_fermi_level_percent": {"Hf 5d": 64, "Ni 3d": 24, "Sb 5p": 2, "As 4p": 1, "the rest": 8}, "states_at_the_fermi_level_per_eV_per_atom_of_its_element": {"Hf 5d": 0.84, "Ni 3d": 0.62, "Sb 5s": 0.011, "Sb 5p": 0.11, "As 4s": 0.008, "As 4p": 0.076}}, "structure": {"cell": {"a": 5.391, "b": 3.703, "c": 7.675, "beta": 109.02}, "sites": [["Hf", "1a", 0, 0, 0], ["Hf", "1a", 0.4737, 0, 0.4988], ["Hf", "1b", 0.0845, 0.5, 0.6694], ["Hf", "1b", 0.5192, 0.5, 0.1219], ["Ni", "1a", 0.4153, 0, 0.8658], ["Ni", "1b", 0.1553, 0.5, 0.2725], ["Sb", "1a", 0.9019, 0, 0.3613], ["As", "1b", 0.6442, 0.5, 0.7803]], "relaxed_in": "r²SCAN", "starting_structure": "a calculated one from the Open Quantum Materials Database"}, "ground_state": {"method": "r²SCAN", "program": "our DFT code", "energy_above_hull_meV_per_atom": 31, "magnetic_order": "none"}, "notes_on_the_results": {"notes": ["Within 1.5 eV of the Fermi level the density of states, per eV and atom and averaged over about 0.1 eV, is highest (0.93) at −0.65 eV. Within 1.5 eV of the Fermi level it is lowest (0.31) at +1.45 eV."]}, "run_times": {"this_property": ["Our DFT code, r²SCAN single point with density of states (8 atoms, 350 k-points, 2,106-point k-mesh for the density of states): 98 s on 16 vCPUs (AMD EPYC)."]}}